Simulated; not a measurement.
{"property": "XPS core-level shifts at a defect", "host": "monoclinic HfO₂", "formula": "HfO2", "space_group": "P2_1/c", "defect": "an interstitial Ni", "symbol": "Ni_i(+2)", "charge": 2, "series": ["Core-level shifts of the host's atoms around an interstitial guest in monoclinic HfO₂"], "method": "Every value is calculated by DFT, and not measured, in the plane-wave PAW program VASP 6.6.1. The cell has 144 sites, on a lattice from r²SCAN in our DFT code, with one mean-value k-point, a cutoff of 410 eV, a finer grid for the density than usual and the PAW files Hf_sv_GW, Ni and O. The start is the lowest state of this charge in an earlier search of many sites, shapes and spins, in r²SCAN and HSE06. Its relaxation is in the meta-GGA r²SCAN, as a closed shell. That state's bonds, charges and core levels are used to choose at most three atoms, within 5.5 Å of the defect. On that structure, r²SCAN, the screened hybrid HSE06 and the GGA PBEsol give each one's binding energy as the difference of two total energies (ΔSCF), without and with a whole core hole. Its electron leaves the cell, the valence electrons relax, and the atoms and the other core electrons are held. The hole has no spin, and there is no spin–orbit coupling. Such an energy holds a constant of the PAW file, so only its shift is given, from a reference in the same supercell. Our own code aligns each cell with the perfect one by its far atoms' core levels, and takes out the potential of a charged defect's images, as Kumagai and Oba's point charges (Phys. Rev. B 89, 195205) in the crystal's calculated static permittivity. Bader charges are from critic2, with the smooth valence density summed in the whole density's basins, so they can differ from all-electron ones. The warm-ups start from neutral atoms' density, which in a charged cell draws a harmless warning from VASP's mixer (BRMIX).", "definitions": "A positive shift is to a higher binding energy. It's that between two peaks of one sample, with one Fermi level, in the limit of few defects. A defect that moves the Fermi level also moves all the peaks together, which isn't counted. A charged defect's own potential is counted, with no screening by free carriers or by a nearby defect of the other sign. The initial-state part is from the Kohn–Sham core level in the ground state, and the screening part is the rest, which is negative where the electrons screen the hole better than at the reference. The final state is the one that an SCF with a closed shell reached, and there are no satellites, widths or intensities. Few atoms lie beside a dilute defect, so a shift doesn't show that its peak could be seen. A small v is a vacancy.", "lab_check": "This method missed its lab check, whose mark was a mean miss of 25%. On 36 shifts of a host's atom with one or two known bonds changed, r²SCAN's mean miss was 0.63 eV, or 56% of the measured shifts' mean size (59% in HSE06 and 52% in PBEsol). Of the 34 that were measured at 0.3 eV or more, it gave 33 the right sign and 1 almost no shift, but it gave the smaller shift of Si–H in silicon the wrong sign. All are lines of O, C, Si, Ge or As, so no metal's line was checked, and none was measured at a lone defect in a bulk crystal. They are of the same bond at a surface, at an interface or in a film, where its strain, screening and charge differ. Our shift was too large in 13 of the 14 where our defect was charged (mostly O–H), and too small in 15 of the 22 where it was neutral. On 6 shifts between two forms of a guest, mostly in heavily doped or implanted samples, r²SCAN's mean miss was 2.55 eV (89%), with every sign right. Most of that miss is from two shifts in SiO₂ between forms of opposite charge, which it made about 2.5 times too large.", "known_error": "In our tests in r²SCAN, a cell about twice as large moved 35 shifts at 16 charged defects by a mean 0.02 eV (1.5% of their mean size) and at most 0.08, and 12 shifts at 6 neutral ones by a mean 0.04 eV (6%) and at most 0.15, at a deep defect in silicon. A cutoff of 600 eV with harder PAW files for the light elements moved 20 shifts by a mean 0.01 eV (0.7%). Like atoms' core levels in the perfect cells differ by up to 0.04 eV, and mostly by under 0.01, so a shift of under 0.1 eV means little. Searching 47 defects again, with three times the random moves, found a state that was over 0.1 eV lower at 5 of their 154 stable charges (3%), all in oxides.", "notes": ["Ni's own line isn't given, as this defect is the reference for Ni's other forms in this crystal.", "In our tests on a few gas molecules, this PAW file for Hf, with its frozen core, made Hf 4f shifts from the HfO₂ molecule's line about 0.3 eV (19%) larger than all-electron ΔSCF's in PySCF."], "lines": [{"line": "O 1s", "atom": "O2", "which": "the O whose bonds the defect changes most, or one of several such, which is on or near a site of its own, 1.9 Å from the nearest part of the defect", "neighbours_in_r²SCAN": "1 Ni at 1.85 Å and 3 Hf at 2.14 to 2.20 Å", "Bader_charge_in_r²SCAN_e": -1.23, "against": "the line of O on the same kind of site in the perfect crystal", "shift_eV": {"r²SCAN": 1.19, "HSE06": 1.23, "PBEsol": 1.19}, "shift_from_the_mean_line_of_all_its_sites_eV": {"r²SCAN": 0.95, "HSE06": 0.97, "PBEsol": 0.95}, "agreement_between_methods": "The three methods agree on the sign. They span 0.04 eV, or 3% of their mean size.", "parts_in_r²SCAN_eV": {"initial_state": 1.35, "screening": -0.16}, "alignment_and_images_included_in_r²SCAN_eV": 0.46, "reference_sites_in_r²SCAN": [{"share": 0.5, "neighbours": "4 Hf at 2.14 to 2.25 Å", "Bader_charge_e": -1.36, "shift_from_the_mean_eV": 0.24}, {"is_this_atom's": true, "share": 0.5, "neighbours": "3 Hf at 2.04 to 2.14 Å", "Bader_charge_e": -1.3, "shift_from_the_mean_eV": -0.24}]}, {"line": "Hf 4f", "atom": "Hf7", "which": "the Hf whose bonds the defect changes most, or one of several such, which is on or near a site of its own, 2.5 Å from the nearest part of the defect", "neighbours_in_r²SCAN": "7 O at 2.06 to 2.21 Å and 1 Ni at 2.52 Å", "Bader_charge_in_r²SCAN_e": 2.61, "against": "the line of Hf in the perfect crystal", "shift_eV": {"r²SCAN": 0.37, "HSE06": 0.45, "PBEsol": 0.33}, "agreement_between_methods": "The three methods agree on the sign. They span 0.12 eV, or 31% of their mean size.", "parts_in_r²SCAN_eV": {"initial_state": 0.47, "screening": -0.1}, "alignment_and_images_included_in_r²SCAN_eV": 0.46, "reference_sites_in_r²SCAN": [{"neighbours": "7 O at 2.04 to 2.25 Å", "Bader_charge_e": 2.66}]}, {"line": "Hf 4f", "atom": "Hf10", "which": "of the Hf at and around the defect, the one with the largest initial-state shift, which is on or near a site of its own, 3.0 Å from the nearest part of the defect", "neighbours_in_r²SCAN": "7 O at 2.04 to 2.20 Å", "Bader_charge_in_r²SCAN_e": 2.67, "against": "the line of Hf in the perfect crystal", "shift_eV": {"r²SCAN": 0.61, "HSE06": 0.63, "PBEsol": 0.58}, "agreement_between_methods": "The three methods agree on the sign. They span 0.05 eV, or 8% of their mean size.", "parts_in_r²SCAN_eV": {"initial_state": 0.63, "screening": -0.02}, "alignment_and_images_included_in_r²SCAN_eV": 0.45, "reference_sites_in_r²SCAN": [{"neighbours": "7 O at 2.04 to 2.25 Å", "Bader_charge_e": 2.66}]}], "structure_in_r²SCAN": {"shape": "One Ni lies between the sites, with 4 O at 1.85 to 1.86 Å and 2 Hf at 2.52 Å.", "largest_force_eV_per_Å": 0.03, "triplet_above_the_closed_shell_at_this_structure_and_k_point_eV": 1.02, "nearest_and_most_shifted_atoms": {"columns": "atom, x, y and z (Å from the defect's middle), Bader charge (e), and initial-state shift (eV; Hf 4f and O 1s) from its own site in the perfect crystal, or for one of the defect's own atoms from its reference", "rows": ["Ni1 0.000 0.000 0.000 +0.90 –", "O2 0.456 -1.613 -0.785 -1.23 +1.35", "O3 -0.458 1.615 0.783 -1.23 +1.35", "O4 0.013 -0.803 1.675 -1.23 +1.34", "O5 -0.016 0.801 -1.676 -1.23 +1.34", "Hf6 -1.898 0.210 1.642 +2.61 +0.47", "Hf7 1.896 -0.210 -1.645 +2.61 +0.47", "O8 2.366 1.262 -0.151 -1.36 +0.41", "O9 -2.366 -1.263 0.146 -1.36 +0.41", "Hf10 1.284 -2.434 1.084 +2.67 +0.63", "Hf11 -1.285 2.433 -1.088 +2.67 +0.63", "O12 2.825 -1.267 0.057 -1.36 +0.49", "O13 -2.826 1.266 -0.062 -1.36 +0.49", "Hf14 1.278 2.831 1.080 +2.66 +0.46", "Hf15 -1.279 -2.832 -1.084 +2.66 +0.46", "O16 1.874 1.337 2.467 -1.36 +0.41", "O17 -2.781 -1.320 2.762 -1.34 +0.58", "O18 2.780 1.319 -2.765 -1.34 +0.58"]}, "primitive_cell_Å": ["5.1136 0.0000 -0.0068", "0.0000 5.1816 0.0000", "-0.8647 0.0000 5.2237"], "supercell_matrix": [[-1, 2, -1], [1, 2, 1], [2, -1, -1]], "nearest_image_Å": 12.4}, "run_times": ["r²SCAN relaxation in VASP, with core levels and a triplet's single point (145 atoms): 1,283 s on 16 vCPUs (AMD EPYC).", "r²SCAN relaxation of the perfect cell in VASP, with core levels (144 atoms): 401 s on 16 vCPUs (AMD EPYC).", "r²SCAN single point in VASP, and its Bader charges in critic2, 2 runs (144 to 145 atoms): 543 to 1,564 s each on 16 vCPUs (AMD EPYC).", "r²SCAN single points without a core hole and with each, in VASP, from a semilocal warm-up, 3 runs (144 to 145 atoms): 450 to 2,202 s each on 16 vCPUs (AMD EPYC, Intel Xeon).", "HSE06 single point without a core hole, in VASP, from a semilocal warm-up, 2 runs (144 to 145 atoms): 1,545 to 1,916 s each on 16 vCPUs (AMD EPYC, Intel Xeon).", "HSE06 single point with a core hole, in VASP, from a semilocal warm-up, 6 runs (144 to 145 atoms): 1,078 to 12,553 s each on 16 vCPUs (AMD EPYC, Intel Xeon).", "PBEsol single points without a core hole and with each, in VASP, from a semilocal warm-up, 3 runs (144 to 145 atoms): 258 to 1,717 s each on 16 vCPUs (AMD EPYC).", "PBEsol single point without a core hole, in VASP, from a semilocal warm-up (144 atoms): 178 s on 16 vCPUs (AMD EPYC)."]}